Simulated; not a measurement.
{"formula": "InSb", "space_group": "P6_3mc", "property": "self-trapping of a carrier as a small polaron", "of": {"carrier": "hole"}, "method": {"name": "r²SCAN+rVV10 supercell at one k-point, searched from several distortions in PBEsol, with the carrier's self-interaction avoided by taking its energy from an orbital of the distorted, neutral cell and its forces from a run with a twentieth of it", "program": "VASP 6.6.1, with our DFT code for the permittivities", "known_error": "In 34 cases in oxides and halides, of which only three were free holes, it agreed with measurement on whether a carrier traps itself."}, "notes": ["A starting distortion around a single atom was calculated for Sb and In.", "The values leave out spin–orbit coupling.", "The remaining notes are on the crystal's structure and ground state.", "A real form can lie above another if it is made at high pressure or temperature. DFT can also misrank two forms, as r²SCAN puts rutile above anatase, and hcp Co above bcc.", "With spin–orbit coupling a gap in r²SCAN+rVV10 is usually too narrow, so it needn't be nearer the real one than the gap without."], "caution": "The crystal's structure or ground state is in some doubt; see the notes after the results.", "values": {"trapping_energy_eV": 0.0}, "structure": {"cell": {"a": 4.597, "c": 7.575}, "sites": [["In", "2b", "1/3", "2/3", 0], ["Sb", "2b", "1/3", "2/3", 0.3737]], "relaxed_in": "r²SCAN+rVV10", "starting_structure": "a calculated one from the Materials Project"}, "ground_state": {"method": "r²SCAN+rVV10", "program": "our DFT code", "energy_above_hull_meV_per_atom": 9, "magnetic_order": "none"}, "notes_on_the_results": {"notes": ["The supercell has 48 atoms, and its images lie 11.9 Å apart. In that cell, at one mean-value k-point, away from Γ, VASP relaxed two starting distortions with PBEsol, in which none bound the hole, and then the likeliest of them with r²SCAN+rVV10. In r²SCAN+rVV10, at that k-point, the undistorted cell's highest filled orbital is 71% on Sb and 29% on In, counting only what lies within spheres about the atoms.", "No self-trapped hole was found. From the likeliest starting structure it spread too far to count as localised in both functionals, even when the forces that it exerts on the atoms were artificially increased. So the trapping energy is given as 0. A large polaron, wider than the cell, isn't ruled out.", "The remaining notes are on the crystal's structure and ground state.", "The crystal lies 9 meV per atom above another structure of this formula, a measured one (COD 9008853) in space group F-43m.", "In r²SCAN+rVV10, a gap as narrow as this crystal's is often half the real one, or less."]}, "run_times": {"this_property": ["Our DFT code, r²SCAN single point, 2 runs (4 atoms): 12 s (75 k-points) and 14 s (320 k-points) on 4 vCPUs (Intel Xeon).", "Our DFT code, r²SCAN single point with band energies, 2 runs (4 atoms, 196 k-points): 13 s (bands at 3 k-points) and 25 s (bands at 90 k-points) on 4 vCPUs (Intel Xeon).", "Our DFT code, r²SCAN DFPT permittivity and Born charges with their ground state (4 atoms, 75 k-points): 98 s on 4 vCPUs (AMD EPYC).", "Our DFT code, r²SCAN DFPT Γ-point phonons with their ground state (4 atoms, 75 k-points): 3.7 min on 4 vCPUs (AMD EPYC)."]}}